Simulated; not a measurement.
{"material": "amorphous SiO₂/largely crystalline HfO₂ with an oxide layer of 50% Ag and 50% Mg", "family": "dipole layers between amorphous silica and largely crystalline hafnia", "design": {"dopant": "Mg", "codopant": "Ag", "share": 50}, "added_cations_1e14_per_cm2": {"Ag": 3.63, "Mg": 3.63}, "method": "Learned potentials made this structure. NEP89 quenched the two films, and PET-MAD relaxed them, and then, with every mass set to 25 u, melted the middle of the stack at 5000 K, held it at 3200 K for 4.5 ps, cooled it to 1400 K in 9 ps and then to 100 K, and relaxed it. r²SCAN at 500 eV (PAW, Γ point, dipole correction) then relaxed it for up to 12 steps, towards 0.12 eV/Å. Atoms tagged 0 stayed where the potentials put them, and those tagged 2 moved as one body. The undoped stacks' and crystalline oxides' values were calculated beforehand in the DFT code, with the same PAW files. A threshold shift is the vacuum step of a blank, which is the same stack with a layer of HfO₂, less this stack's.", "check_against_measurements": "This method missed its check: for six elements, differences between mean shifts were 0.32 V off, where 0.25 was allowed and predicting no change gives 0.44. That supports a large change's direction, and not its size. The other quantities are unchecked. No measured shift was compared for Ag.", "limits": "There is no silicon channel, gate metal or fixed charge, and the layer was put at the interface by hand. The potentials have no explicit long-range electrostatics. PET-MAD's energies favour large dipoles more than r²SCAN's do, so it probably exaggerates differences between layers. The slab's free faces can set its gap. The melt's height is fixed by an assumed volume for each oxide, which the added thickness mostly repeats.", "note": "This is one small glass. Its step scatters from glass to glass by 0.6 to 1.2 V, depending on the layer, so only the mean of many is a prediction. A state's shares are as the DFT code divides it among the atoms, and another division would give other shares.", "zero_of_the_shifts": "The blank only adds HfO₂ to HfO₂, which should shift nothing, yet its vacuum step lies 0.26 ± 0.05 V from that of the stack with no layer, for an unknown cause. So the zero of these shifts is unsure by about that much, and those from the blank were mostly more negative than the measured ones.", "threshold_shift_of_all_cells_V": {"mean": -0.776, "standard_error": 0.081, "cells": 123, "mean_from_the_stack_with_no_layer": -0.506}, "r2SCAN": {"vacuum_step_hafnia_less_silica_eV": -0.355, "slab_gap_eV": 2.845, "highest_filled_state_shares": {"Si": 0.01, "O": 0.88, "Hf": 0.05, "Mg": 0.01, "Ag": 0.06}, "lowest_empty_state_shares": {"Si": 0.09, "O": 0.51, "Hf": 0.02, "Mg": 0.04, "Ag": 0.35}, "threshold_shift_V": -1.498, "largest_force_left_eV_per_angstrom": 0.058, "dopants": {"Ag": {"effective_coordination_number": 3.13, "oxygen_bond_angstrom": 2.34, "share_of_its_oxygens_on_Si": 0.77, "share_of_its_oxygens_on_Hf": 0.38}, "Mg": {"effective_coordination_number": 3.67, "oxygen_bond_angstrom": 1.979, "share_of_its_oxygens_on_Si": 0.57, "share_of_its_oxygens_on_Hf": 0.43}}, "Si_O_Si_bridges": 41, "oxygens_on_one_Si": 14, "O_O_bonds": 0}, "structure_from_the_learned_potentials": {"cell_angstrom": [10.5, 10.5, 28.0], "elements": "Si Si Si O O O O O Si O O O O O O O O O Si O Si O O O Si O O O O O Si O Si O O Si Si O Si Si Si O O O Si O O O Si O O Si O Si Si O O O O O O O O Si O O O Si Si O Si Si Hf O O Hf Hf O Hf O O O O O O Hf O Hf O Hf Hf O O Hf Hf O O O O Hf O O Hf O O O O Hf Hf Hf O Hf O O O O O Hf O O O O O Hf O Hf Hf O Hf O O O Hf O Hf O O O O O Hf O O O Mg O Ag Mg O Ag O O Mg Ag Mg Ag O O", "tags": "10100011001001011011010010101011010110001111011001101101000110010101100012212221222112122222121212221112112111221111212111212122111122222121112111111111111111", "positions_angstrom": [[4.71, 3.79, 10.927], [5.356, 6.507, 5.695], [5.578, 1.526, 8.958], [4.18, 5.397, 5.534], [1.628, 4.806, 5.463], [1.114, 8.47, 7.629], [4.888, 2.53, 9.937], [2.279, 6.018, 15.053], [8.049, 5.33, 5.907], [6.78, 2.412, 8.36], [9.989, 2.535, 12.91], [6.089, 2.103, 5.843], [2.906, 4.525, 7.759], [1.834, 1.299, 12.218], [0.042, 10.028, 5.831], [0.144, 4.625, 14.291], [4.102, 5.066, 10.096], [6.75, 5.894, 5.102], [2.894, 5.564, 9.028], [5.974, 9.173, 11.942], [1.043, 8.726, 6.037], [5.164, 8.3, 9.696], [2.514, 9.02, 5.478], [9.442, 9.755, 8.163], [0.883, 0.953, 9.296], [4.476, 9.098, 7.381], [6.091, 4.147, 11.628], [7.927, 3.803, 6.416], [4.667, 8.44, 17.294], [8.487, 1.21, 6.612], [0.874, 6.096, 14.212], [10.324, 10.404, 12.438], [0.017, 8.71, 8.787], [3.862, 5.805, 16.938], [3.513, 2.834, 5.822], [0.234, 1.416, 12.053], [9.106, 9.847, 13.303], [0.571, 7.324, 5.377], [4.574, 1.642, 6.195], [4.758, 7.742, 8.215], [9.436, 4.055, 13.363], [7.97, 0.488, 13.496], [6.131, 0.199, 9.671], [10.401, 7.16, 14.92], [0.358, 5.767, 5.816], [10.368, 1.632, 10.433], [0.833, 9.837, 9.692], [5.62, 6.753, 7.278], [9.351, 6.058, 8.342], [1.553, 5.59, 9.833], [8.673, 5.223, 9.528], [4.083, 9.208, 5.801], [1.282, 6.481, 12.696], [3.452, 4.96, 15.521], [9.804, 0.37, 7.035], [9.833, 7.37, 9.307], [4.896, 7.964, 5.076], [0.142, 5.61, 7.437], [4.504, 1.344, 7.799], [8.464, 8.537, 12.601], [2.324, 1.567, 9.686], [0.369, 1.413, 7.739], [4.37, 0.25, 5.377], [3.068, 1.496, 11.168], [9.456, 5.36, 5.08], [3.99, 0.125, 11.087], [3.315, 7.041, 8.382], [5.265, 9.672, 10.614], [6.862, 8.242, 12.958], [8.207, 6.273, 7.228], [3.06, 4.377, 6.135], [7.349, 2.369, 6.824], [6.546, 7.437, 17.272], [9.892, 5.191, 22.868], [6.396, 7.998, 22.923], [8.19, 10.093, 18.776], [1.146, 9.149, 22.492], [9.894, 10.441, 22.869], [8.143, 3.898, 22.497], [8.23, 0.891, 17.156], [1.144, 7.679, 21.102], [1.143, 5.155, 20.91], [2.893, 5.191, 22.863], [7.982, 4.062, 14.02], [0.98, 6.633, 17.392], [2.894, 1.316, 21.393], [2.844, 1.089, 19.305], [8.146, 9.148, 22.496], [6.391, 2.748, 22.924], [6.393, 1.312, 21.399], [1.144, 3.899, 22.491], [8.142, 2.428, 21.11], [6.421, 1.039, 19.193], [2.895, 6.565, 21.393], [8.4, 5.131, 18.692], [4.653, 10.404, 20.911], [6.304, 1.484, 15.498], [2.895, 8.001, 22.919], [4.65, 5.156, 20.912], [4.645, 3.899, 22.494], [2.933, 6.452, 19.236], [9.488, 9.649, 14.906], [9.962, 7.969, 16.659], [8.145, 7.678, 21.107], [2.802, 9.08, 18.963], [1.358, 9.099, 16.839], [8.143, 5.152, 20.913], [2.75, 7.716, 17.475], [7.451, 10.375, 15.36], [1.111, 10.345, 18.707], [4.647, 7.68, 21.105], [9.892, 1.313, 21.396], [6.362, 6.313, 15.83], [9.938, 9.079, 18.541], [9.861, 1.029, 19.301], [6.336, 6.019, 18.94], [8.143, 10.403, 20.914], [6.385, 2.072, 17.409], [6.394, 5.189, 22.87], [7.753, 3.442, 17.837], [8.562, 6.558, 17.344], [9.359, 4.942, 12.0], [1.143, 10.404, 20.909], [3.027, 2.303, 17.585], [9.897, 8.001, 22.919], [4.687, 9.992, 18.802], [4.648, 9.149, 22.494], [1.142, 2.428, 21.102], [1.079, 5.239, 18.82], [2.659, 3.885, 18.827], [7.921, 8.925, 16.847], [9.929, 6.276, 19.441], [6.396, 6.563, 21.397], [4.645, 2.43, 21.104], [9.894, 6.564, 21.395], [6.395, 10.439, 22.872], [2.896, 10.442, 22.862], [4.938, 3.382, 17.86], [2.892, 2.751, 22.917], [3.612, 2.927, 11.819], [4.436, 5.047, 18.765], [10.165, 4.012, 18.285], [9.895, 2.751, 22.921], [6.67, 6.666, 12.678], [6.441, 5.336, 14.224], [6.487, 8.983, 19.01], [3.508, 5.909, 12.555], [9.62, 2.261, 17.767], [1.146, 1.423, 17.314], [6.374, 2.456, 13.395], [6.549, 8.82, 14.439], [4.532, 4.851, 14.342], [7.567, 5.419, 11.363], [8.836, 3.074, 9.719], [0.289, 5.941, 11.155], [0.797, 0.505, 15.323], [4.5, 0.856, 17.336], [2.868, 3.52, 15.981]]}, "structure_after_r2SCAN": {"cell_angstrom": [10.5, 10.5, 28.0], "elements": "Si Si Si O O O O O Si O O O O O O O O O Si O Si O O O Si O O O O O Si O Si O O Si Si O Si Si Si O O O Si O O O Si O O Si O Si Si O O O O O O O O Si O O O Si Si O Si Si Hf O O Hf Hf O Hf O O O O O O Hf O Hf O Hf Hf O O Hf Hf O O O O Hf O O Hf O O O O Hf Hf Hf O Hf O O O O O Hf O O O O O Hf O Hf Hf O Hf O O O Hf O Hf O O O O O Hf O O O Mg O Ag Mg O Ag O O Mg Ag Mg Ag O O", "tags": "10100011001001011011010010101011010110001111011001101101000110010101100012212221222112122222121212221112112111221111212111212122111122222121112111111111111111", "positions_angstrom": [[4.624, 3.763, 10.95], [5.356, 6.507, 5.695], [5.57, 1.543, 8.966], [4.18, 5.397, 5.534], [1.628, 4.806, 5.463], [1.114, 8.47, 7.629], [4.876, 2.556, 9.926], [2.06, 5.859, 15.107], [8.049, 5.33, 5.907], [6.78, 2.412, 8.36], [9.881, 2.363, 12.941], [6.089, 2.103, 5.843], [2.906, 4.525, 7.759], [1.765, 1.183, 12.222], [0.042, 10.028, 5.831], [-0.039, 4.454, 14.323], [4.033, 5.047, 10.122], [6.75, 5.894, 5.102], [2.865, 5.567, 9.032], [5.96, 9.136, 11.925], [1.043, 8.726, 6.037], [5.182, 8.301, 9.68], [2.514, 9.02, 5.478], [9.442, 9.755, 8.163], [0.843, 0.919, 9.307], [4.476, 9.098, 7.381], [5.972, 4.108, 11.714], [7.927, 3.803, 6.416], [4.408, 8.261, 17.338], [8.487, 1.21, 6.612], [0.656, 5.937, 14.262], [10.287, 10.25, 12.554], [0.017, 8.71, 8.787], [3.648, 5.618, 16.98], [3.513, 2.834, 5.822], [0.156, 1.254, 12.1], [9.038, 9.718, 13.414], [0.571, 7.324, 5.377], [4.574, 1.642, 6.195], [4.758, 7.742, 8.215], [9.29, 3.87, 13.367], [7.917, 0.383, 13.574], [6.115, 0.218, 9.695], [10.164, 6.978, 14.966], [0.358, 5.767, 5.816], [10.292, 1.49, 10.474], [0.844, 9.805, 9.703], [5.62, 6.753, 7.278], [9.351, 6.058, 8.342], [1.506, 5.612, 9.822], [8.719, 5.211, 9.544], [4.083, 9.208, 5.801], [1.058, 6.329, 12.744], [3.234, 4.79, 15.565], [9.804, 0.37, 7.035], [9.793, 7.384, 9.277], [4.896, 7.964, 5.076], [0.142, 5.61, 7.437], [4.504, 1.344, 7.799], [8.387, 8.438, 12.665], [2.268, 1.558, 9.699], [0.369, 1.413, 7.739], [4.37, 0.25, 5.377], [2.993, 1.429, 11.182], [9.456, 5.36, 5.08], [3.955, 0.092, 11.076], [3.315, 7.041, 8.382], [5.254, 9.662, 10.61], [6.775, 8.163, 12.968], [8.207, 6.273, 7.228], [3.06, 4.377, 6.135], [7.349, 2.369, 6.824], [6.291, 7.245, 17.291], [9.626, 4.98, 22.913], [6.13, 7.787, 22.969], [7.928, 9.893, 18.83], [0.88, 8.938, 22.538], [9.628, 10.23, 22.914], [7.877, 3.687, 22.542], [7.979, 0.71, 17.219], [0.878, 7.468, 21.147], [0.877, 4.943, 20.955], [2.627, 4.98, 22.909], [7.813, 3.929, 13.968], [0.725, 6.45, 17.436], [2.628, 1.104, 21.439], [2.59, 0.892, 19.34], [7.88, 8.937, 22.542], [6.125, 2.537, 22.97], [6.127, 1.101, 21.444], [0.878, 3.688, 22.537], [7.876, 2.216, 21.156], [6.159, 0.835, 19.235], [2.629, 6.354, 21.439], [8.128, 4.944, 18.74], [4.387, 10.193, 20.956], [6.098, 1.318, 15.527], [2.629, 7.79, 22.964], [4.384, 4.944, 20.957], [4.379, 3.688, 22.54], [2.672, 6.252, 19.275], [9.355, 9.496, 15.018], [9.707, 7.782, 16.716], [7.879, 7.467, 21.153], [2.541, 8.882, 19.017], [1.117, 8.916, 16.885], [7.877, 4.94, 20.959], [2.505, 7.525, 17.531], [7.291, 10.243, 15.405], [0.857, 10.158, 18.752], [4.381, 7.468, 21.151], [9.626, 1.102, 21.442], [6.14, 6.194, 15.794], [9.686, 8.886, 18.581], [9.606, 0.828, 19.345], [6.068, 5.819, 18.964], [7.878, 10.191, 20.96], [6.125, 1.88, 17.458], [6.128, 4.978, 22.916], [7.477, 3.26, 17.886], [8.292, 6.38, 17.399], [9.262, 4.719, 11.972], [0.877, 10.193, 20.955], [2.768, 2.117, 17.63], [9.631, 7.789, 22.965], [4.43, 9.8, 18.845], [4.382, 8.938, 22.54], [0.876, 2.217, 21.148], [0.804, 5.051, 18.864], [2.387, 3.697, 18.853], [7.667, 8.75, 16.876], [9.662, 6.077, 19.481], [6.13, 6.351, 21.443], [4.379, 2.218, 21.15], [9.628, 6.352, 21.441], [6.129, 10.228, 22.918], [2.63, 10.23, 22.908], [4.68, 3.176, 17.937], [2.626, 2.54, 22.963], [3.516, 2.869, 11.798], [4.174, 4.845, 18.819], [9.896, 3.837, 18.291], [9.629, 2.539, 22.967], [6.577, 6.592, 12.682], [6.232, 5.213, 14.189], [6.231, 8.784, 19.051], [3.239, 5.671, 12.62], [9.386, 2.063, 17.813], [0.891, 1.229, 17.35], [6.276, 2.253, 13.393], [6.394, 8.726, 14.43], [4.314, 4.698, 14.374], [7.473, 5.328, 11.435], [8.935, 3.097, 9.836], [0.18, 5.783, 11.14], [0.907, 0.189, 15.298], [4.247, 0.664, 17.371], [2.658, 3.342, 16.014]]}, "run_times": ["melt and quench of 2 cells with the learned potential PET-MAD, 64 runs (158 atoms): 2,712 to 5,168 s each on 4 vCPUs (AMD EPYC, Intel Xeon).", "r²SCAN relaxation, 124 runs (158 atoms): 103 to 993 s each on 16 vCPUs (AMD EPYC, Intel Xeon).", "HSE06 single point, 3 runs (158 atoms): 887 to 1,082 s each on 16 vCPUs (Intel Xeon)."]}